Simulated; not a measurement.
{"formula": "PrNiP", "space_group": "P6_3/mmc", "property": "optical response and colour of a metal", "method": {"name": "r²SCAN", "program": "our DFT code", "known_error": "In our tests on 21 metals, its reflectance near 633 nm missed the measured one by 4 percentage points in the median, but by 19 to 28 in copper, TiN and AuAl₂, and in an earlier test by 38 in VN."}, "notes": ["The spectrum is that of independent particles, without local fields or spin–orbit coupling. The free electrons' damping isn't calculated, but taken as 0.1 eV. The transitions between bands are smeared by 0.1 eV, and their lifetimes, which would smooth peaks and dips, are left out.", "A reflectance is a flat surface's at normal incidence, and the colour is that of its mirror reflection in daylight. They and ε are means over polarisations. The film is free-standing and has that mean ε, and the sunlight is AM1.5G. The sphere is far smaller than the wavelength, and a value for a range is a mean over photon energy. The dip is the lowest clear local minimum from 390 to 750 nm, and its place is only rough.", "The 4f electrons of Pr are held in the core, so every transition from or to them is missing.", "The lowest plasmon is taken as the first energy at which ε₁ rises through zero with an ε₂ under 2, or under 5 if that zero is sharp. The strongest peak of energy loss can lie far higher. Over 8 eV ε₁ often grazes zero, so the plasmon can be many eV wide, and another zero could have counted. Its energy hasn't been tested against measurement.", "The remaining notes are on the crystal's structure and ground state.", "Pr is calculated as trivalent, with its 4f electrons held in the core, so their moment and levels are left out. Its PAW file is pslibrary's, regenerated with an added f projector that was set by agreement with VASP."], "values": {"unscreened_plasma_energy_of_free_electrons_eV": 3.07, "least_unscreened_plasma_energy_over_polarisations_eV": 1.84, "polarisation_of_plasmon_and_onset": "across c", "lowest_plasmon_eV": 15.82, "interband_onset_eV": null, "reflectance_percent": {"450 nm": 30, "550 nm": 35, "633 nm": 39, "650 nm": 41}, "permittivity_at_633_nm": {"ε1": 1.6, "ε2": 11}, "dip_in_reflectance": {"wavelength_nm": 460, "reflectance_percent": 29}, "interband_ε2": {"0.5 eV": 23, "0.75 eV": 21, "1 eV": 22, "1.25 eV": 22, "1.5 eV": 14, "2 eV": 10, "3 eV": 7.7, "5 eV": 8.3}, "colour_CIELAB": {"L*": 65, "a*": 2, "b*": 6, "C*": 7}, "sunlight_absorbed_by_an_opaque_piece_percent": 54, "daylight_through_a_10_nm_film_percent": 44, "width_of_hyperbolic_range_eV": 0.0, "absorption_of_a_small_sphere_in_water_um2_per_um3": {"400 to 700 nm": 18, "700 to 1350 nm": 7.9}, "mean_interband_ε2_from_800_to_2500_nm": 21}, "structure": {"cell": {"a": 3.963, "c": 16.455}, "sites": [["Pr", "2a", 0, 0, 0], ["Pr", "2b", 0, 0, 0.25], ["Ni", "4f", "1/3", "2/3", 0.124], ["P", "4f", "1/3", "2/3", 0.6254]], "relaxed_in": "r²SCAN", "starting_structure": "a calculated one from the Materials Project"}, "ground_state": {"method": "r²SCAN", "program": "our DFT code", "energy_above_hull_meV_per_atom": 11, "magnetic_order_without_4f_moments": "none"}, "notes_on_the_results": {"notes": ["The free electrons' plasma energy is 3.07 eV (3.5 across c and 1.8 along c). The plasmon is given for light polarised across c, where the crystal conducts best. That polarisation's ε₁ first rises through zero at 1.93 eV, but with an ε₂ of 6.5 that is too damped to count as a plasmon. The lowest zero that is sharp, or has little loss, is the plasmon at 15.82 eV.", "Up to 8 eV, the mean ε₂ of the transitions between bands has a local peak of 11 at 4.2 eV. For light polarised across c, the ε₂ of the transitions between bands is already over 1 at 0.3 eV, the lowest energy that is looked at, so no onset is given. A clear window, in which it stays under 1 just above the plasmon, is looked for only where the plasmon lies under 5 eV.", "At 633 nm, by axis, ε is 0.37 + 6.4i across c and 4.1 + 20i along c. Depending on the polarisation, it reflects 34% across c and 51% along c, a contrast of 17 points.", "Between 0.5 and 5 eV, a small sphere of it in water absorbs with its most prominent peak at 1.80 eV, where its cross-section for each volume is 20 μm² per μm³ and ε is −2.1 + 6.8i for the polarisation that absorbs most. By 5 eV that cross-section has risen further, to 45. The sphere's plasmon needs ε₁ near −3.5 and a small ε₂.", "From 0.45 eV to 1.92 eV, ε₁ is negative for one polarisation and positive for another, and that is the widest of several such stretches. But to count as hyperbolic it has to be larger in size than ε₂ in both, and no such range is 0.05 eV wide. Within that stretch it comes nearest at 0.54 eV, where ε is −27 + 37i across c and 9.1 + 12i along c.", "The remaining notes are on the crystal's structure and ground state.", "The crystal lies 11 meV per atom above another structure of this formula, in space group P6_3/mmc too but with its atoms arranged differently."]}, "run_times": {"this_property": ["Our DFT code, r²SCAN single point with independent-particle optics (12 atoms, 363 k-points, 106 empty bands): 39 min on 4 vCPUs (AMD EPYC)."]}}